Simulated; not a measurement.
{"film": "amorphous In₂O₃", "defect": "an oxygen vacancy", "method": "Plane-wave PAW DFT in VASP 6.6.1, with the potentials In_d, Ga_d_GW, Zn, O and H, at 450 eV, in a periodic amorphous cell of about 72 metal atoms, made self-consistent at the one k-point (¼, ¼, ¼). Each run begins with a rough one in PBEsol, which in a charged cell gives a BRMIX warning, as it starts from neutral atoms. Every run is a single point at a structure that r²SCAN relaxed in our DFT code, in a cell that a learned potential had quenched. A defect's structure is a minimum from a search about one site. It needn't be the lowest there, nor its charge the stable one. The cell has one defect for about 100 O, and a uniform background cancels any charge. Its O are matched to the perfect film's by the least movement, which also names any vacant site, and a distance from the defect is from the nearest of that site and its H. r²SCAN and LAK are meta-GGAs, and HSE06 is a screened hybrid. A shift is a core electron's binding energy, as XPS sees it, less its element's mean in the perfect cell. An initial-state shift has no hole, and is that of the depth of r²SCAN's 1s level, for the metals too. A shift with the hole comes from the cost in total energy of taking an electron from one atom's O 1s, In 3d, Ga 2p or Zn 2p shell and out of the cell, while the valence electrons relax, without spin, and the atoms and the other core electrons are held. That cost less the 1s level's depth is set against its mean over eight O, or two atoms of that metal, drawn at random from the perfect cell, and the difference is added to the initial-state shift. A defect's cell is aligned with the perfect one on the levels of the half of the atoms that lie furthest from the defect. The atoms described are any hydroxyl's O, the nearest metal to any H on metal and, where electrons are trapped, the nearby metal or pair of metals whose spheres gain most s electrons in r²SCAN. Beside an H, those must also match the metals that hold the electrons in our DFT code. If that leaves no O or no metal, the most changed one is added, which is that within 4 Å whose 1s level the defect moves most, up or down. In, Ga and Zn count as bonded to O within 2.65, 2.35 and 2.5 Å, and to H within 2.45, 2.2 and 2.25, and H to O within 1.3.", "film's_making": "The film is modelled by 7 cubic, periodic and stoichiometric cells of 180 atoms, with no surface and no hydrogen of their own. A learned potential cooled each from a melt, at 30 K/ps from 1,900 to 700 K, at no pressure. Most compositions were cooled more slowly, but those like this one then tend to crystallise. 5 more of this film's cells were dropped for beginning to crystallise. r²SCAN relaxed the cells to zero pressure, though a cube keeps a shear stress of about 1 GPa, and aged them: it put a vacancy (neutral, and +2) or a proton at each O, or a hydride beside each metal atom, relaxed, undid that and relaxed again, and kept any form that was over 0.04 eV lower with no O–O or metal–metal bond. A wider search can still find lower ones. A sputtered or ALD film isn't made so, and its structure may differ.", "known_errors": "An initial-state shift can have the wrong sign beside a defect: in our first 450 or so defects, r²SCAN's hole added 0.4 to 1.0 eV at a hydroxyl, and took 0.3 to 1.0 eV from a metal with trapped electrons, 0.2 ± 0.1 from a hydride's metal and 0.1 ± 0.2 from an O beside a vacancy. Beside a charged defect that was alone, with no free carriers, the shifts would be roughly 0.2 eV higher for each positive charge and lower for each negative one, which can be 100% of them, and that isn't added. The few drawn atoms leave the zero of the shifts with a hole unsure by about 0.04 eV, or 8% of a shift of 0.5 eV. In five defects' cells, a cutoff of 600 eV or four k-points moved r²SCAN's shifts by at most 0.01 eV, or 2% of their mean size. Between gases, such shifts were within about 5% of those of PySCF with all electrons, though each metal had only two or three gases. No larger cell was tried, and no second code has repeated a film.", "lab_check": "Against hydroxyls' measured O 1s shifts in eight crystalline hydroxides and oxyhydroxides, r²SCAN's were 14% (0.16 eV) off on average, mostly too small, which passes our bar of 25%. LAK's and HSE06's were 12% off. In amorphous InGaZnO₄, ZnGa₂O₄ and ZnAl₂O₄, seven separations of O 1s from a metal's line, less the same in that metal's own oxide, were 92% (0.23 eV) off in r²SCAN, which misses that bar, though the sources themselves scatter by 0.1 to 0.3 eV. The shifts of metal–metal bonds in GaSe and InSe had the right sign and were 33% too small, but are too few for a test. No shift at a vacancy or a hydride was checked.", "series": "XPS shifts: oxygen vacancies in amorphous In₂O₃", "cell": {"name": "cell 4, site 148", "atoms_with_no_defect": "In72 O108", "side_Å": 13.44, "film's_density_g/cm³": 6.77}, "charge": "0", "metals_about_the_vacant_site_in_the_perfect_film": "In4", "atoms_within_4_Å_of_the_defect_or_described_below,_by_their_numbers_in_this_cell,_xyz_in_Å": "the vacant site: 0.00 0.00 0.00; In 23: -0.16 0.71 1.38; In 36: 1.30 -1.06 -0.66; In 5: 0.31 1.90 -1.38; In 50: -1.96 -0.92 -1.19; O 164: -1.64 0.96 -1.92; O 146: 0.96 0.20 -2.53; O 108: -0.71 2.60 0.30; O 86: -2.33 0.68 1.32; O 79: -0.42 -2.45 -1.48; O 142: -2.21 -2.12 0.51; O 175: 1.28 -2.87 0.52; O 150: 0.00 -0.27 3.21; O 113: 1.33 2.07 2.30; O 96: 2.22 2.44 -0.75; O 87: 3.39 -0.44 -0.58; O 155: 2.76 -0.67 2.09; In 16: -3.07 1.95 -0.43; In 13: -0.67 -3.70 0.43; O 95: 2.24 -2.37 -2.22", "about_this_form": ["In r²SCAN this form's highest filled level lies 0.3 to 0.7 eV under the conduction edge. "], "atoms": [{"line": "O 1s of atom 164", "is": "the most changed O within 4 Å", "neighbours_(and_how_many_O_each_metal_has)": "In at 2.04 Å (5 O), In at 2.24 Å (5 O), In at 2.26 Å (6 O), In at 2.29 Å (7 O)", "from_the_defect_Å": 2.7, "in_the_perfect_film": "In at 2.07 Å (6 O), In at 2.24 Å (6 O), In at 2.25 Å (6 O), In at 2.28 Å (6 O)", "moved_from_there_Å": 0.12, "initial-state_shift_in_r²SCAN_eV": 0.58, "of_which_the_change_from_the_perfect_film_eV": 0.28, "shift_with_the_hole_eV": {"r²SCAN": 0.36, "LAK": 0.36, "HSE06": 0.36}}, {"line": "In 3d of atom 23", "is": "a metal with a share of the trapped electrons", "neighbours": "O at 2.08, 2.17, 2.22 and 2.25 Å; nearest metal In at 3.04 Å", "from_the_defect_Å": 1.56, "in_the_perfect_film": "O at 2.06, 2.11, 2.12, 2.16, 2.17 and 2.53 Å; nearest metal In at 3.16 Å", "moved_from_there_Å": 0.59, "s_electrons_gained_in_r²SCAN": 0.09, "initial-state_shift_in_r²SCAN_eV": 0.19, "of_which_the_change_from_the_perfect_film_eV": 0.56, "shift_with_the_hole_eV": {"r²SCAN": -0.41, "LAK": -0.45, "HSE06": -0.45}}, {"line": "In 3d of atom 36", "is": "a metal with a share of the trapped electrons", "neighbours": "O at 2.16, 2.19, 2.24, 2.28 and 2.36 Å; nearest metal In at 3.07 Å", "from_the_defect_Å": 1.8, "in_the_perfect_film": "O at 2.05, 2.13, 2.13, 2.16, 2.29 and 2.31 Å; nearest metal In at 3.17 Å", "moved_from_there_Å": 0.27, "s_electrons_gained_in_r²SCAN": 0.07, "initial-state_shift_in_r²SCAN_eV": 0.29, "of_which_the_change_from_the_perfect_film_eV": 0.49, "shift_with_the_hole_eV": {"r²SCAN": -0.27, "LAK": -0.3, "HSE06": -0.33}}], "other_atoms_within_4_Å": {"columns": "the atom (and its neighbours), its distance from the defect in Å, its initial-state shift in r²SCAN, and the change in that from the perfect film, in eV", "rows": ["In 5 (5 O, was 6 O) 2.37 0.17 0.43", "In 50 (5 O, was 6 O) 2.48 0.49 0.22", "O 146 (In4) 2.71 0.03 0.20", "O 108 (In4) 2.72 -0.11 0.11", "O 86 (In4) 2.76 0.10 -0.12", "O 79 (In4) 2.89 0.02 0.08", "O 142 (In4) 3.10 0.30 0.10", "O 175 (In3) 3.18 0.05 0.06", "O 150 (In3) 3.23 -0.31 -0.05", "O 113 (In4) 3.37 -0.09 -0.11", "O 96 (In3) 3.38 -0.08 0.10", "O 87 (In4) 3.47 0.01 -0.10", "O 155 (In3) 3.52 -0.28 0.01", "In 16 (7 O, was 6 O) 3.66 0.25 -0.02", "In 13 (6 O) 3.79 0.05 0.06", "O 95 (In4) 3.94 0.07 -0.06"]}, "initial-state_shifts_in_r²SCAN_of_the_cell's_107_O": {"mean_change_from_the_perfect_film_of_the_13_within_4_Å_eV": 0.04, "greatest_eV": {"here": 0.77, "at_the_same_sites_in_the_perfect_film": 0.6}, "number_over_+0.8_eV": {"here": 0, "at_the_same_sites_in_the_perfect_film": 0}}, "mean_seconds_for_one_hole_on_16_vCPUs,_with_the_last_two_starting_from_r²SCAN's_orbitals": {"the start in PBEsol": 207, "r²SCAN": 327, "LAK": 480, "HSE06": 2038}, "run_times": ["r²SCAN ground state, with core levels and field gradients, in VASP, 2 runs (179 to 180 atoms): 687 to 721 s each on 16 vCPUs (AMD EPYC, Intel Xeon).", "single points with a core hole in r²SCAN, then LAK, then HSE06, in VASP, 3 runs (179 atoms): 2,766 to 3,496 s each on 16 vCPUs (AMD EPYC, Intel Xeon).", "LAK ground state, with core levels and field gradients, in VASP (179 atoms): 1,386 s on 16 vCPUs (AMD EPYC).", "HSE06 ground state, with core levels and field gradients, in VASP (179 atoms): 2,349 s on 16 vCPUs (Intel Xeon)."]}